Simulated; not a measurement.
{"title": "Diffusion of Cu through ordered TiTaN₂, by N vacancies", "series": ["Cu in conducting nitrides, on a non-metal's site", "Guests in ordered TiTaN₂, on the N site"], "method": "Plane-wave PAW DFT in our DFT code, in a neutral periodic cell of the ideal crystal, of fixed size, at 0 K, with no zero-point energy or spin–orbit coupling. The learned potential PET-OMat-S 1.0 proposed starting structures, and gives none of the values. r²SCAN relaxed them with quicker settings: a 2×2×2 k-mesh, a smearing of 0.2 eV, coarser grids, larger cores for a host's late metals, and plane waves that fade out around 390 eV. r²SCAN's energies are single points at those structures, on a 6×6×6 mesh (interpolated from a coarser one) with that cutoff at 510 eV and a search for lower electronic and magnetic states, and are extrapolated from a smearing of 0.1 eV to none. PBEsol, RPBE and optB86b-vdW gave single points on the coarse mesh, with spin only where r²SCAN has moments and with those structures stretched to each one's own lattice, and take r²SCAN's correction for the mesh. HSE06 did likewise at r²SCAN's lattice, for r²SCAN's lowest form and highest saddle alone, though a hybrid on so coarse a mesh is unreliable in a conductor. Tantalum has 13 valence electrons.", "search": "The potential found 20 forms and tried 108 paths between them. r²SCAN then made 20 relaxations, screened the saddles that could matter by single points, and made 22 climbing-image elastic bands, from bent starts. No saddle's vibrations were calculated. The search allows one vacancy, within 5.5 Å of the guest, and at most one host atom on a wrong site, so it leaves out clusters of vacancies. This is diffusion through the perfect lattice, while in a real film grain boundaries are often much faster.", "definitions": "The migration barrier is the highest saddle of the lowest path found on which the guest can travel without end, over the defect's lowest form. The pair has to travel as a whole, so the vacancy must also get round the guest, or leave it and come back. A binding energy is positive where the two attract. The activation energies are the highest saddle over the lone guest on its site, with and without the cost of making the vacancy, and hold at low temperature while few guests are paired. But where a vacancy costs less than the binding energy, most guests on these sites are paired in equilibrium, so the one with equilibrium vacancies counts from the pair, and equals the migration barrier. Clusters aren't allowed for. A guest that prefers another sort of site has to pay that difference too. A removed host atom joins its own pure element (hexagonal close-packed Ti; body-centred cubic Ta; N₂ gas), so energies for different sites aren't for one equilibrium. A relaxation volume is by how much the defect would swell the crystal at a fixed shape (which the bulk modulus also assumes), and directions are on the conventional cell's three axes.", "known_errors": "Against measurements, the main method's activation energies with equilibrium vacancies, taken at a pure element's chemical potential or midway between the two and not at these records' narrower limits, were 51% off on average (2.25 eV, and at worst 101% too high, for Mo in MoSi₂) for 10 cases in TiC, ZrC, NbC, NiAl, MoSi₂, TiSi₂, CoSi₂ and TiN, and 9 were too high. That misses our mark for the values. The other functionals erred alike. The cell's size and the search's limits explain a part. The rest, which wasn't tested, is probably that real samples are off stoichiometry, and diffuse by clusters of defects or along boundaries. So diffusion in a real film may be many decades faster. The barrier wasn't checked apart from the other terms. In tests, a final mesh 1.6 times as dense moved 9 barriers by 0.01 eV on average (0.4% of their size, and 0.03 eV at most), and 21 vacancies' formation energies by 0.03 eV on average (1.4% of their size, and 0.13 eV at most). Cells of twice the size moved 14 barriers by 0.09 eV on average (3.0% of their size, and 0.39 eV at most), and 12 vacancies' formation energies by 0.07 eV on average (2.3% of their size, and 0.29 eV at most). VASP in our DFT code's place moved 7 barriers by 0.01 eV on average (0.3% of their size, and 0.02 eV at most), and 4 vacancies' formation energies by 0.01 eV on average (0.3% of their size, and 0.02 eV at most). The search can miss a lower path or form. Of 53 routes that a test searched again, twice as hard and with other potentials, 4 ended with a saddle or a resting form over 0.1 eV lower, and 2 with one that much higher, by up to 23% of the barrier. Binding energies are less sure in proportion. The denser mesh moved 7 of them by 0.03 eV on average (9% of their size, and 0.06 eV at most), and the larger cells moved 10 by 0.04 eV (10%, and 0.14 eV at most).", "host": {"name": "ordered TiTaN₂", "structure": "rock salt with its two metals in the γ-LiFeO₂ order, as a model of the random alloy", "space_group": "I4_1/amd (141)", "r²SCAN lattice constants, Å": [4.319, 4.319, 8.647], "r²SCAN bulk modulus, GPa": 322, "supercell": "128 sites, at least 12.22 Å from their images", "formation energy, eV per atom": {"r²SCAN": -1.5, "PBEsol": -1.53, "RPBE": -1.12, "optB86b-vdW": -1.53}, "r²SCAN mean Bader charges, e": {"Ti": 1.74, "Ta": 2.06, "N": -1.9}}, "values": {"migration barrier, eV": {"r²SCAN": 2.62, "PBEsol": 2.61, "RPBE": 2.37, "optB86b-vdW": 2.63, "HSE06": 2.36}, "vacancy's formation energy, eV": {"against pure N": {"r²SCAN": 1.84, "PBEsol": 2.62, "RPBE": 1.51, "optB86b-vdW": 2.46}}, "activation energy with equilibrium vacancies, eV": {"against pure N": {"r²SCAN": 4.18, "PBEsol": 4.58, "RPBE": 3.44, "optB86b-vdW": 4.54}}, "binding energy of the lowest pair, eV": {"r²SCAN": 0.28, "PBEsol": 0.66, "RPBE": 0.44, "optB86b-vdW": 0.55}, "activation energy at a fixed concentration of vacancies, eV": {"r²SCAN": 2.34, "PBEsol": 1.95, "RPBE": 1.93, "optB86b-vdW": 2.08}, "r²SCAN binding energy of a pair 5.29 Å apart, partly with the quicker settings, eV": -0.05, "the path's highest hop that moves the guest": {"in which": "the guest moves 2.47 Å", "its top over the lowest pair, eV": {"r²SCAN": 2.01, "PBEsol": 1.86, "RPBE": 1.85, "optB86b-vdW": 1.91}}, "directions": "That barrier is for travel along [0 1 0] or any equivalent. A vacancy that goes further than 5.5 Å from the guest wasn't tried, and might open more directions at that barrier.", "migration barrier in all three dimensions (an upper bound), eV": {"r²SCAN": 2.83, "PBEsol": 2.82, "RPBE": 2.58, "optB86b-vdW": 2.76}, "agreement": "r²SCAN, PBEsol, RPBE and optB86b-vdW put the migration barrier from 2.37 to 2.63 eV, a spread of 10% of r²SCAN's value."}, "rates": {"about": "Each is log₁₀ of a rate in s⁻¹, as ν exp(−E/kT) with that functional's energy. ν is 15 THz, the frequency in a sine-shaped well of the limiting hop's r²SCAN height, length and mass. That leaves out the entropy and the number of equivalent hops, which can add two or more decades, and an error of 0.1 eV is 0.75 decades at 400 °C.", "one pair's passages over the highest saddle": {"100 °C": {"r²SCAN": -22.3, "PBEsol": -22.0, "RPBE": -18.8, "optB86b-vdW": -22.3}, "400 °C": {"r²SCAN": -6.5, "PBEsol": -6.3, "RPBE": -4.5, "optB86b-vdW": -6.5}, "800 °C": {"r²SCAN": 0.9, "PBEsol": 0.9, "RPBE": 2.1, "optB86b-vdW": 0.8}}}, "the lowest form, in r²SCAN": {"form": "The guest is on a site of N, 0.08 Å from its centre. Empty site: N (4.3 Å from the guest).", "guest's nearest atoms' distances, Å": {"Ti": [2.27, 2.3, 2.31], "Ta": [2.35, 2.36, 2.39]}, "guest's Bader charge, e": -1.23, "guest's Bader volume, Å³": 14.2, "guest's moment, μB": 0.0, "relaxation volume, Å³": 7.5, "atoms around the guest (x y z from it, Å)": "Ti -0.07 0.00 2.27; Ti -0.02 -2.30 -0.15; Ti -0.02 2.31 -0.10; Ta -2.34 0.02 -0.14; Ta 2.35 0.01 -0.10; Ta -0.01 0.04 -2.38; N -0.04 -2.15 2.04; N -0.01 2.15 2.04; N 2.12 0.00 2.13; N 2.13 -2.19 -0.13; N -2.24 0.03 2.09; N 2.13 2.20 -0.11; N -2.22 -2.13 -0.06; N -0.05 -2.15 -2.24; N -2.24 2.15 -0.11; N -0.07 2.20 -2.20; N 2.14 0.02 -2.29; N -2.22 -0.02 -2.27"}, "the highest saddle, in r²SCAN": {"on a hop in which": "an atom of N moves 1.88 Å", "that atom's nearest atoms' distances, Å": {"Cu": [1.85], "Ti": [1.9], "Ta": [1.99, 2.03]}, "guest's nearest atoms' distances, Å": {"N": [1.85], "Ti": [2.33, 2.34, 2.39], "Ta": [2.35]}, "guest's Bader charge, e": -0.85, "guest's Bader volume, Å³": 13.1, "guest's moment, μB": 0.0, "relaxation volume, Å³": 13.0, "atoms around the guest (x y z from it, Å)": "N 1.18 -0.56 1.30; Ti 0.10 -2.32 -0.12; Ti -0.08 2.33 -0.27; Ta -2.34 -0.04 -0.25; Ti -0.24 0.08 2.37; Ta 0.02 -0.08 -2.42; Ta 2.42 -0.01 -0.21; N 0.00 2.13 1.99; N 2.14 2.12 -0.14; N -2.19 2.12 -0.15; N -2.26 0.01 2.05; N -2.16 -2.17 -0.15; N 0.01 2.13 -2.32; N 0.00 -2.23 -2.23; N -2.13 0.00 -2.37; N 2.28 -2.24 -0.24; N 2.21 0.01 -2.35"}, "path": {"about": "Energies here are r²SCAN's with the quicker settings, over form A, which is the lowest with the final ones. These hops can be repeated without end, and each round advances the guest by 2.16 Å along [0 1 0] on average.", "forms": {"A": {"energy, eV": 0.0, "form": "The guest is on a site of N, 0.08 Å from its centre. Empty site: N (4.3 Å from the guest)."}, "B": {"energy, eV": 0.28, "form": "The guest is on a site of N, 0.28 Å from its centre. Empty site: N (2.7 Å from the guest)."}, "C": {"energy, eV": 2.37, "form": "The guest is on a site of N, 0.1 Å from its centre. Empty or shared sites: N (3.0 Å from the guest), N (3.1 Å from the guest). An atom of N lies off the sites, 1.82 Å from the guest."}, "D": {"energy, eV": 0.46, "form": "The guest is on a site of N, 0.21 Å from its centre. Empty site: N (2.8 Å from the guest)."}}, "hops": [{"from": "B", "to": "C", "in which": "an atom of N moves 1.88 Å", "top, eV": 2.63}, {"from": "C", "to": "D", "in which": "an atom of N moves 1.76 Å", "top, eV": 2.55}, {"from": "D", "to": "C", "in which": "an atom of N moves 1.76 Å", "top, eV": 2.55}, {"from": "C", "to": "B", "in which": "an atom of N moves 1.88 Å", "top, eV": 2.63}, {"from": "B", "to": "B", "in which": "the guest moves 2.47 Å", "top, eV": 2.04}]}, "run_times": ["r²SCAN relaxation of the perfect supercell, in our DFT code (128 atoms): 82 s on 16 vCPUs (AMD EPYC).", "r²SCAN single points at the full cutoff, on the fine mesh with a search for lower electronic states, and on the coarse mesh, in our DFT code, 10 runs (127 to 128 atoms): 649 to 1,282 s each on 32 vCPUs (AMD EPYC, Intel Xeon).", "single points in PBEsol, RPBE, optB86b-vdW, in our DFT code, 4 runs (127 to 128 atoms): 118 to 1,727 s each on 8 vCPUs (AMD EPYC).", "relaxations of a reference crystal or molecule in each functional, in our DFT code, 10 runs (1 to 8 atoms): 5 to 110 s each on 8 vCPUs (AMD EPYC).", "a search for forms and paths with the learned potential PET-OMat-S 1.0, which only proposes structures (127 atoms): 975 s on 8 vCPUs (Intel Xeon).", "a stretch of the search for the lowest path, which is many r²SCAN relaxations and elastic bands, in our DFT code, 7 runs (127 atoms): 1,452 to 3,372 s each on 16 vCPUs (AMD EPYC, Intel Xeon).", "single points in HSE06, in our DFT code (127 atoms): 61 s on one H200.", "a search for single sites' forms with the learned potential PET-OMat-S 1.0, which only proposes structures, 2 runs (127 to 128 atoms): 168 to 426 s each on 4 vCPUs (AMD EPYC).", "r²SCAN relaxations of one site, in our DFT code, 2 runs (127 to 128 atoms): 261 to 265 s each on 8 vCPUs (AMD EPYC)."]}